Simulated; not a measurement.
{"material": "amorphous SiO₂/largely crystalline HfO₂ with an oxide layer of Tb, at 10.9×10¹⁴ cations/cm²", "family": "thinner and thicker dipole layers between amorphous silica and largely crystalline hafnia", "design": {"dopant": "Tb", "codopant": null, "share": 50, "cations": 12}, "added_cations_1e14_per_cm2": {"Tb": 10.88}, "method": "Learned potentials made this structure. NEP89 quenched the two films, and PET-MAD relaxed them, and then, with every mass set to 25 u, melted the middle of the stack at 5000 K, held it at 3200 K for 4.5 ps, cooled it to 1400 K in 9 ps and then to 100 K, and relaxed it. r²SCAN in our DFT code at 500 eV (PAW, Γ point, dipole correction) then relaxed it for up to 12 steps, towards 0.12 eV/Å. Atoms tagged 0 stayed where the potentials put them, and those tagged 2 moved as one body. The undoped stacks' and crystalline oxides' values were calculated beforehand in our DFT code, with the same PAW files. A threshold shift is the vacuum step of a blank, which is the same stack with a layer of HfO₂, less this stack's. The learned potential is poor for open 4f shells, so it melted Y in place of Tb, and only the DFT relaxation tells the two apart. There Tb is trivalent, with its 4f electrons held in the core, so their levels are left out of the gap. The blank's layer has as many cations as this one. What HSE06 adds to the blank is taken from a blank with eight. No cell was tested for whether bonds still join the silica to the hafnia.", "check_against_measurements": "At this dose the method failed its check. With La, Al and Y, mean shifts from the blank were 0.37 V off, where predicting no shift gives 0.29, though the three came out in the measured order. From the stack with no layer, which wasn't the check's zero, they were 0.20 V off. The measured values were interpolated or scaled from other doses, and the other elements and quantities are unchecked at this one. No measured shift was compared for Tb.", "limits": "There is no silicon channel, gate metal or fixed charge, and the layer was put at the interface by hand. The potentials have no explicit long-range electrostatics. PET-MAD's energies favour large dipoles more than r²SCAN's do, so it probably exaggerates differences between layers. The slab's free faces can set its gap. The melt's height is fixed by an assumed volume for each oxide, which the added thickness mostly repeats.", "note": "This is one small glass. Its step scatters from glass to glass by 0.6 to 1.2 V, depending on the layer, so only the mean of many is a prediction. A state's shares are as our DFT code divides it among the atoms, and another division would give other shares.", "caution": "Some of these results are doubtful; see the notes after them.", "zero_of_the_shifts": "The blank only adds HfO₂ to HfO₂, which should shift nothing, yet its vacuum step lies 0.41 ± 0.05 V from that of the stack with no layer, for an unknown cause. So the zero of these shifts is unsure by about that much, and those from the blank were mostly more negative than the measured ones.", "threshold_shift_of_all_cells_V": {"mean": -0.633, "standard_error": 0.089, "cells": 128, "mean_from_the_stack_with_no_layer": -0.223}, "r2SCAN": {"vacuum_step_hafnia_less_silica_eV": -3.081, "slab_gap_eV": 2.605, "highest_filled_state_shares": {"Si": 0.02, "O": 0.94, "Hf": 0.0, "Tb": 0.04}, "lowest_empty_state_shares": {"Si": 0.0, "O": 0.41, "Hf": 0.59, "Tb": 0.0}, "threshold_shift_V": 1.259, "largest_force_left_eV_per_angstrom": 0.106, "dopants": {"Tb": {"effective_coordination_number": 5.29, "oxygen_bond_angstrom": 2.275, "share_of_its_oxygens_on_Si": 0.52, "share_of_its_oxygens_on_Hf": 0.52}}, "Si_O_Si_bridges": 37, "oxygens_on_one_Si": 22, "O_O_bonds": 0}, "structure_from_the_learned_potentials": {"cell_angstrom": [10.5, 10.5, 31.0], "elements": "Si Si Si O O O O O Si O O O O O O O O O Si O Si O O O Si O O O O O Si O Si O O Si Si O Si Si Si O O O Si O O O Si O O Si O Si Si O O O O O O O O Si O O O Si Si O Si Si Hf O O Hf Hf O Hf O O O O O O Hf O Hf O Hf Hf O O Hf Hf O O O O Hf O O Hf O O O O Hf Hf Hf O Hf O O O O O Hf O O O O O Hf O Hf Hf O Hf O O O Hf O Hf O O O O O Hf O O O Tb O Tb O O O Tb Tb O O Tb O Tb O Tb O O O O O Tb O Tb O Tb O Tb O Tb O", "tags": "101000110010010110110100101010110101100011110110011011010001100101011000122122212221121222221212122211121121112211112121112121221111222221211121111111111111111111111111111111", "positions_angstrom": [[5.644, 9.287, 10.992], [5.356, 6.507, 6.095], [5.51, 1.632, 9.476], [4.18, 5.397, 5.934], [1.628, 4.806, 5.863], [1.114, 8.47, 8.029], [4.94, 2.414, 10.797], [4.334, 0.677, 13.926], [8.049, 5.33, 6.307], [6.78, 2.412, 8.76], [0.282, 4.411, 12.142], [6.089, 2.103, 6.243], [2.906, 4.525, 8.159], [2.822, 0.123, 18.279], [0.042, 10.028, 6.231], [1.464, 5.704, 10.144], [7.215, 5.046, 15.894], [6.75, 5.894, 5.502], [2.955, 5.568, 9.445], [6.949, 8.99, 11.923], [1.043, 8.726, 6.437], [5.547, 8.043, 9.974], [2.514, 9.02, 5.878], [9.442, 9.755, 8.563], [0.875, 1.628, 9.694], [4.476, 9.098, 7.782], [4.282, 9.438, 11.88], [7.927, 3.803, 6.816], [1.497, 10.379, 12.869], [8.487, 1.21, 7.012], [0.359, 4.584, 10.521], [2.291, 0.995, 10.032], [0.017, 8.71, 9.187], [3.74, 6.861, 14.986], [3.513, 2.834, 6.222], [2.16, 9.507, 17.259], [1.271, 3.917, 13.321], [0.571, 7.324, 5.777], [4.574, 1.642, 6.595], [4.758, 7.742, 8.615], [5.693, 0.058, 14.54], [10.386, 1.051, 10.918], [5.873, 0.156, 10.127], [7.243, 0.156, 13.9], [0.358, 5.767, 6.216], [0.865, 3.218, 9.882], [0.662, 9.109, 10.626], [5.62, 6.753, 7.678], [9.351, 6.058, 8.742], [3.952, 5.14, 10.608], [9.366, 4.955, 9.943], [4.083, 9.208, 6.201], [1.636, 5.38, 16.278], [2.257, 6.217, 15.016], [9.804, 0.37, 7.435], [9.593, 7.437, 9.509], [4.896, 7.964, 5.476], [0.142, 5.61, 7.837], [4.504, 1.344, 8.199], [0.333, 3.427, 14.575], [8.134, 8.202, 14.276], [0.369, 1.413, 8.139], [4.37, 0.25, 5.777], [6.576, 3.536, 15.639], [9.456, 5.36, 5.48], [5.838, 6.021, 13.087], [3.315, 7.041, 8.782], [0.26, 10.206, 11.762], [7.955, 9.349, 13.122], [8.207, 6.273, 7.628], [3.06, 4.377, 6.535], [7.349, 2.369, 7.224], [6.544, 8.588, 18.509], [9.865, 5.258, 25.468], [6.368, 8.065, 25.523], [7.88, 8.932, 21.673], [1.118, 9.216, 25.092], [9.867, 0.008, 25.469], [8.116, 3.965, 25.097], [3.693, 5.021, 18.352], [1.117, 7.746, 23.702], [1.115, 5.222, 23.51], [2.866, 5.258, 25.463], [9.797, 9.1, 22.076], [2.836, 7.164, 21.805], [2.867, 1.382, 23.993], [9.974, 3.53, 21.131], [8.119, 9.215, 25.096], [6.364, 2.815, 25.524], [6.366, 1.379, 23.998], [1.116, 3.966, 25.091], [8.114, 2.494, 23.71], [2.762, 9.558, 21.013], [2.868, 6.632, 23.993], [8.276, 0.726, 16.21], [4.625, 10.471, 23.511], [4.949, 7.908, 19.777], [2.868, 8.068, 25.519], [4.622, 5.222, 23.512], [4.617, 3.966, 25.094], [1.614, 2.764, 19.436], [5.647, 4.41, 20.546], [1.046, 8.429, 21.582], [8.117, 7.745, 23.707], [1.216, 5.53, 19.5], [6.301, 2.137, 21.912], [8.116, 5.219, 23.513], [2.017, 4.044, 17.806], [9.656, 9.763, 18.947], [9.976, 2.436, 19.334], [4.619, 7.746, 23.705], [9.864, 1.38, 23.996], [6.091, 7.1, 17.383], [4.452, 1.912, 19.769], [8.292, 0.05, 20.345], [8.227, 9.359, 17.314], [8.116, 10.47, 23.514], [6.567, 1.116, 20.148], [6.366, 5.256, 25.47], [8.205, 8.159, 19.694], [10.352, 6.501, 21.765], [9.311, 1.114, 17.913], [1.115, 10.471, 23.509], [2.439, 0.948, 20.134], [9.87, 8.067, 25.519], [4.602, 8.562, 21.633], [4.62, 9.216, 25.094], [1.114, 2.495, 23.702], [1.004, 4.805, 21.39], [6.065, 9.939, 21.322], [6.394, 7.46, 22.003], [7.898, 2.574, 19.7], [6.368, 6.629, 23.997], [4.617, 2.496, 23.704], [9.866, 6.631, 23.995], [6.367, 0.006, 25.472], [2.868, 0.008, 25.462], [5.915, 0.015, 18.533], [2.865, 2.818, 25.517], [2.979, 1.632, 21.921], [4.415, 3.168, 21.499], [2.876, 4.345, 21.565], [9.867, 2.817, 25.521], [0.477, 8.249, 19.679], [9.974, 8.374, 15.613], [2.558, 2.509, 16.644], [3.249, 8.875, 13.937], [1.295, 7.51, 14.653], [9.433, 9.721, 12.581], [5.767, 3.249, 17.073], [6.118, 6.9, 14.924], [3.429, 1.077, 11.783], [9.892, 0.272, 15.226], [8.033, 2.697, 15.772], [1.386, 1.367, 14.862], [6.088, 0.686, 15.994], [3.014, 6.888, 19.237], [5.714, 3.363, 14.326], [9.496, 4.555, 15.992], [2.282, 5.139, 13.74], [5.339, 8.983, 14.695], [2.497, 10.086, 15.753], [2.24, 2.632, 13.04], [9.562, 6.606, 16.819], [6.011, 5.044, 18.397], [10.298, 3.845, 17.88], [4.843, 4.394, 12.411], [0.4, 0.601, 19.978], [9.699, 6.404, 18.984], [2.777, 8.075, 17.546], [4.468, 1.445, 17.342], [0.525, 9.448, 17.364], [7.712, 4.145, 21.273], [7.958, 5.314, 19.474]]}, "structure_after_r2SCAN": {"cell_angstrom": [10.5, 10.5, 31.0], "elements": "Si Si Si O O O O O Si O O O O O O O O O Si O Si O O O Si O O O O O Si O Si O O Si Si O Si Si Si O O O Si O O O Si O O Si O Si Si O O O O O O O O Si O O O Si Si O Si Si Hf O O Hf Hf O Hf O O O O O O Hf O Hf O Hf Hf O O Hf Hf O O O O Hf O O Hf O O O O Hf Hf Hf O Hf O O O O O Hf O O O O O Hf O Hf Hf O Hf O O O Hf O Hf O O O O O Hf O O O Tb O Tb O O O Tb Tb O O Tb O Tb O Tb O O O O O Tb O Tb O Tb O Tb O Tb O", "tags": "101000110010010110110100101010110101100011110110011011010001100101011000122122212221121222221212122211121121112211112121112121221111222221211121111111111111111111111111111111", "positions_angstrom": [[5.684, 9.298, 10.92], [5.356, 6.507, 6.095], [5.495, 1.707, 9.445], [4.18, 5.397, 5.934], [1.628, 4.806, 5.863], [1.114, 8.47, 8.029], [4.948, 2.558, 10.713], [4.44, 0.8, 13.763], [8.049, 5.33, 6.307], [6.78, 2.412, 8.76], [0.314, 4.482, 12.086], [6.089, 2.103, 6.243], [2.906, 4.525, 8.159], [2.901, 0.328, 18.066], [0.042, 10.028, 6.231], [1.426, 5.749, 10.085], [7.247, 5.182, 15.725], [6.75, 5.894, 5.502], [2.917, 5.588, 9.409], [7.068, 9.048, 11.727], [1.043, 8.726, 6.437], [5.603, 8.055, 9.926], [2.514, 9.02, 5.878], [9.442, 9.755, 8.563], [0.888, 1.651, 9.665], [4.476, 9.098, 7.782], [4.347, 9.39, 11.83], [7.927, 3.803, 6.816], [1.606, 10.424, 12.778], [8.487, 1.21, 7.012], [0.354, 4.608, 10.461], [2.293, 0.982, 9.958], [0.017, 8.71, 9.187], [3.844, 6.942, 14.801], [3.513, 2.834, 6.222], [2.254, 9.649, 17.106], [1.404, 3.962, 13.15], [0.571, 7.324, 5.777], [4.574, 1.642, 6.595], [4.758, 7.742, 8.615], [5.81, 0.169, 14.321], [10.407, 1.064, 10.892], [5.757, 0.247, 10.18], [7.353, 0.245, 13.647], [0.358, 5.767, 6.216], [0.892, 3.237, 9.865], [0.73, 9.113, 10.584], [5.62, 6.753, 7.678], [9.351, 6.058, 8.742], [3.896, 5.193, 10.582], [9.344, 4.939, 9.924], [4.083, 9.208, 6.201], [1.625, 5.554, 15.944], [2.365, 6.317, 14.715], [9.804, 0.37, 7.435], [9.598, 7.435, 9.522], [4.896, 7.964, 5.476], [0.142, 5.61, 7.837], [4.504, 1.344, 8.199], [0.513, 3.493, 14.432], [8.16, 8.257, 14.094], [0.369, 1.413, 8.139], [4.37, 0.25, 5.777], [6.675, 3.651, 15.425], [9.456, 5.36, 5.48], [5.958, 6.072, 12.884], [3.315, 7.041, 8.782], [0.367, 10.228, 11.697], [8.039, 9.391, 12.94], [8.207, 6.273, 7.628], [3.06, 4.377, 6.535], [7.349, 2.369, 7.224], [6.603, 8.892, 18.138], [9.906, 5.779, 25.063], [6.409, 8.586, 25.118], [7.94, 9.379, 21.281], [1.159, 9.737, 24.688], [9.908, 0.529, 25.064], [8.156, 4.486, 24.692], [3.824, 5.111, 17.939], [1.158, 8.267, 23.297], [1.156, 5.743, 23.105], [2.906, 5.779, 25.059], [9.85, 9.49, 21.756], [2.903, 7.621, 21.432], [2.908, 1.903, 23.589], [10.009, 3.867, 20.816], [8.159, 9.736, 24.692], [6.404, 3.336, 25.119], [6.406, 1.9, 23.594], [1.157, 4.487, 24.687], [8.155, 3.015, 23.306], [2.792, 10.056, 20.792], [2.908, 7.153, 23.589], [8.39, 0.956, 15.833], [4.666, 10.992, 23.106], [5.01, 8.425, 19.45], [2.908, 8.589, 25.114], [4.663, 5.743, 23.107], [4.658, 4.487, 24.689], [1.617, 3.138, 19.144], [5.689, 4.908, 20.172], [1.085, 8.845, 21.154], [8.158, 8.266, 23.303], [1.294, 5.876, 19.138], [6.348, 2.632, 21.503], [8.156, 5.74, 23.109], [2.085, 4.272, 17.463], [9.694, 10.116, 18.558], [9.974, 2.764, 18.997], [4.66, 8.267, 23.301], [9.905, 1.901, 23.592], [6.142, 7.316, 17.14], [4.489, 2.284, 19.405], [8.363, 0.488, 19.964], [8.296, 9.654, 16.969], [8.156, 10.991, 23.109], [6.604, 1.523, 19.746], [6.407, 5.777, 25.066], [8.227, 8.551, 19.356], [10.424, 6.89, 21.348], [9.392, 1.457, 17.522], [1.156, 10.992, 23.105], [2.469, 1.347, 19.786], [9.91, 8.588, 25.115], [4.644, 9.097, 21.261], [4.661, 9.737, 24.69], [1.155, 3.016, 23.298], [1.039, 5.167, 21.02], [6.136, 10.445, 21.021], [6.437, 7.938, 21.626], [7.91, 3.01, 19.289], [6.409, 7.15, 23.593], [4.658, 3.017, 23.3], [9.906, 7.152, 23.591], [6.408, 0.527, 25.068], [2.909, 0.529, 25.058], [5.977, 0.328, 18.222], [2.905, 3.339, 25.113], [2.97, 2.185, 21.54], [4.462, 3.614, 21.058], [2.984, 4.916, 21.019], [9.908, 3.338, 25.116], [0.437, 8.658, 19.324], [10.137, 8.6, 15.177], [2.6, 2.686, 16.386], [3.344, 8.955, 13.787], [1.435, 7.604, 14.276], [9.583, 9.661, 12.543], [5.982, 3.296, 16.888], [6.231, 7.014, 14.69], [3.56, 1.084, 11.624], [10.01, 0.464, 14.895], [8.163, 2.912, 15.348], [1.523, 1.446, 14.664], [6.245, 0.86, 15.718], [3.342, 6.886, 19.098], [5.682, 3.444, 14.224], [9.61, 4.792, 15.631], [2.466, 5.174, 13.503], [5.461, 9.111, 14.544], [2.722, 10.188, 15.616], [2.351, 2.684, 12.828], [9.62, 6.876, 16.392], [6.229, 5.228, 17.994], [10.322, 4.173, 17.57], [4.816, 4.458, 12.335], [0.449, 0.952, 19.598], [9.824, 6.768, 18.558], [2.762, 8.199, 17.51], [4.52, 1.614, 16.948], [0.612, 9.712, 17.017], [7.774, 4.564, 20.943], [8.086, 5.706, 19.147]]}, "notes_on_the_results": {"known_limit": "Where our DFT code holds a lanthanide's 4f shell in the core, it uses pslibrary's PAW files with an added f projector. That projector was set by agreement with VASP, so a repeat in VASP isn't wholly independent. "}, "run_times": ["melt and quench of 2 cells with the learned potential PET-MAD, 64 runs (174 atoms): 2,714 to 5,619 s each on 4 vCPUs (AMD EPYC, Intel Xeon).", "r²SCAN relaxation in our DFT code, 128 runs (174 atoms): 144 to 793 s each on 16 vCPUs (AMD EPYC, Intel Xeon).", "HSE06 single point in our DFT code, 4 runs (174 atoms): 538 to 1,112 s each on 16 vCPUs (AMD EPYC, Intel Xeon)."]}